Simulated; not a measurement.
{"formula": "LaPtIn4", "space_group": "Cmcm", "property": "plasma frequency and Fermi velocity", "method": {"name": "r²SCAN", "program": "The DFT code and BoltzTraP2 26.3.1", "known_error": "In our tests on 28 metals, its plasma frequencies missed the measured ones by 13% in the median and were mostly too high, most of all in the magnets Fe and FeSn, at 1.7 and 2.6 times the measured."}, "notes": ["BoltzTraP2 interpolated the bands from 2261 irreducible k-points. The sums over the Fermi surface are at 300 K, without spin–orbit coupling. The plasma frequency is Drude's, unscreened. All electrons are taken to have one mean free path λ, which isn't calculated. Correlations that make electrons heavier are left out."], "structure": {"cell": {"a": 4.577, "b": 16.975, "c": 7.453}, "sites": [["La", "4c", 0, 0.3781, 0.25], ["Pt", "4c", 0, 0.7253, 0.25], ["In", "4a", 0, 0, 0], ["In", "4c", 0, 0.5679, 0.25], ["In", "8f", 0, 0.1839, 0.0502]], "relaxed_in": "r²SCAN", "starting_structure": "a calculated one from the Alexandria database"}, "values": {"plasma_frequency_eV": 4.32, "rms_fermi_velocity_1e5_m_per_s": 7.31, "resistivity_times_mean_free_path_1e-16_ohm_m2": 20.5, "lowest_plasma_frequency_eV": 3.41, "highest_plasma_frequency_eV": 4.83, "resistivity_times_mean_free_path_along_best_axis_1e-16_ohm_m2": 17.2, "resistivity_times_mean_free_path_along_worst_axis_1e-16_ohm_m2": 30.2}, "ground_state": {"method": "r²SCAN", "program": "dft", "energy_above_hull_meV_per_atom": 0, "magnetic_order": "none"}, "notes_on_the_results": {"notes": ["The plasma frequency is 4.83 eV along a, 4.59 along c and 3.41 along b, with a root mean square of 4.32. On their own k-mesh, these sums have 0.32 states per eV and atom at the Fermi level.", "The resistivity times λ is 17.2 × 10⁻¹⁶ Ω m² along a, 18.2 along c and 30.2 along b, with a harmonic mean of 20.5."]}, "run_times": {"this_property": ["r²SCAN single point with band energies, 10 runs (12 atoms, 162 k-points): from 13 s (bands at 70 k-points) to 57 s (bands at 1,131 k-points) on 16 vCPUs (AMD EPYC), summing to 5.2 min.", "BoltzTraP2, band interpolation and Boltzmann transport, 5 runs (12 atoms): from 6 s (6 bands, 70 irreducible k-points) to 61 s (7 bands, 2,261 irreducible k-points) on 4 vCPUs (AMD EPYC), summing to 99 s.", "Together these used 89 vCPU-minutes."]}}